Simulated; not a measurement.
{"step": "MoI4* + Si* → MoI3* + SiI*", "face": "hexagonal MoSi₂(10-11)", "about": "Part of a network of reactions for the thermal atomic layer deposition of MoSi2 on itself. The slab was cut from the crystal at rev-vdW-DF2's lattice (a = 4.612, c = 6.600 Å), and is 6.8 Å thick, with its lowest 45% of atoms held and Si outermost. In rev-vdW-DF2 it had the lowest surface energy, by only 0.7%, of 24 endings of 6 low-index faces that aren't polar, each in its smallest cell, at chemical potentials midway between those of the film's equilibria with its two neighbouring solids. In rev-vdW-DF2's tests of this slab with Cl, CO and an adatom, a finer k-mesh than the energies' moved an energy of adsorption by up to 0.02 eV (1.5%), a wider cell (where the site was the same) by 0.02 eV (1.3%), and more held layers by 0.03 eV (2.0%), where the percentages are of those energies' mean size. The solid MoSi2 of a cycle's reactions is the usual form, against which this one's static energy is +0.028 eV an atom in rev-vdW-DF2. The film is taken to be this form of the crystal, though it may grow in another, or be amorphous.", "method": "Plane-wave PAW DFT in our DFT code. rev-vdW-DF2 made the structures and vibrations, from starts that learned potentials proposed, and r²SCAN+rVV10, optB88-vdW and RPBE are single points on those structures. optB88-vdW is close kin to rev-vdW-DF2, so their agreement shows little, and RPBE has no dispersion, so it binds large fragments too weakly. A star marks what is adsorbed. Each fragment is alone in its cell on a clean face, where a film that grows is crowded and rough. Energies are electronic, with no zero-point energy unless they say so. The slab is Mo18Si42, with its lowest 27 atoms held, in a cell of 1.07 nm² by 25 Å, with a dipole correction. Its k-mesh is 2×2 shifted for structures and 3×3 for energies, which are extrapolated from a Gaussian smearing of 0.2 eV. Each energy had a search for lower electronic states. rev-vdW-DF2's also tested for a magnet, and the other methods have spin only where it found one. Wavenumbers are with the slab held still, so by the reduced mass the stretch of a bond to one of its atoms is too low, by up to about half where that atom is much the lighter. Reactants and products are each at their lowest found, and apart, from runs that aren't among those timed here. For a metal complex that any cycle doses, a whole silane, H2, O2, O3 and N2O, that is only among the forms in which it lands from the gas. Atoms count as bonded within 1.22 times the sum of their covalent radii plus 0.1 Å, and hollows of different stacking aren't told apart.", "search": "The learned potential PET-MAD began 18 scans and 40 guesses with the bonds half made, and refined the lowest, which it also tried at 24 other places. Another learned potential climbed from 32 copies of the lowest tops. DFT tried 2 of the lowest paths, and a lower one may exist. Moves between sites and conformers are taken to be faster than the step. One calculator jumped between all these structures, which is the likely cause of any warning on its trajectory's energy.", "known_errors": ["Against 15 barriers of small molecules on Ru, Rh, Ir and NiAl, derived from measurements (three are those of functionals that match molecular beams, one of them RPBE), the mean absolute error was 0.41 eV (46% of the mean size) in rev-vdW-DF2, 0.50 (55%) in r²SCAN+rVV10, 0.35 (39%) in optB88-vdW and 0.16 (18%) in RPBE. On average rev-vdW-DF2 put the 7 from the gas 0.56 eV (77%) too low, the 5 splittings on the surface 0.29 eV (31%) too low and the 3 recombinations 0.28 eV (22%) too high. In rev-vdW-DF2, 29 differences between them of over 0.2 eV (0.87 on average) were 58% off, and 86% had the right sign. So rev-vdW-DF2 missed our pass mark (0.2 eV and 25%, with differences under 50% off and 85% right in sign). RPBE met it. Trends between faces are barely tested. No measured case had a halogen, a precursor or a large ligand, or was on Mo or a silicide.", "In all 26 whole reactions that were checked against tabulated enthalpies (of metal halides, carbonyls and RuO₄), all four methods put the way from the gaseous precursor to the film too far uphill, by a mean 1.6 to 1.9 eV a molecule (47% to 57% of the mean size). Their spread doesn't show this error, and how it's shared among the steps is unknown.", "A random 162 steps were searched again on PET-MAD alone, about three times as hard and from another seed. In rev-vdW-DF2 its top was over 0.1 eV lower (about 14% of a typical barrier) in 24, and that much higher in 11. Only 10 of the lower ones were converged saddles that lead to the products, and those were at most 0.5 eV lower.", "As a test of the program alone, VASP made r²SCAN+rVV10 single points on the same structures for 1099 steps of smaller fragments without spin. Its barriers differed from our DFT code's by a mean 0.004 eV (0.6% of their mean size), and by at most 0.03."], "outcome": "The top is a saddle that was converged on DFT's forces, with a negative curvature along its mode. DFT relaxations from its two sides gave the structures before and after it. Those could stop at 0.05 eV/Å, so either may be a shelf and no true minimum.", "top_above_the_reactants_eV": {"rev-vdW-DF2": 0.73, "r²SCAN+rVV10": 0.95, "optB88-vdW": 0.7, "RPBE": 0.85, "range": "0.25 eV, 31% of their mean size (0.25 eV without RPBE)"}, "reaction_energy_eV": {"rev-vdW-DF2": -0.2, "r²SCAN+rVV10": -0.21, "optB88-vdW": -0.32, "RPBE": -0.46, "range": "0.26 eV, 87% of their mean size (0.12 eV without RPBE)", "signs": "agree"}, "rates": {"about": "By transition-state theory, at kT/h over the highest in free energy of the top and the two sides, with no tunnelling, diffusion or count of equivalent paths. Where two fragments meet, a constant is per site, and is to be multiplied by both coverages. The adsorbate's atoms vibrate harmonically on a rigid slab, with imaginary modes and those under 50 cm⁻¹ raised to that, which understates the entropy of what is loosely bound.", "°C": [200, 300, 400], "forward": {"rev-vdW-DF2_zero_point_change_to_the_top_eV": -0.01, "rev-vdW-DF2_prefactor_over_the_top_at_300_°C_per_s": "4.9e+12", "log10_rate_constant_per_s": {"rev-vdW-DF2": [5.0, 6.4, 7.3], "r²SCAN+rVV10": [2.7, 4.4, 5.7], "optB88-vdW": [5.3, 6.6, 7.5], "RPBE": [3.8, 5.3, 6.5], "range": [2.6, 2.2, 1.8], "range_without_RPBE": [2.6, 2.2, 1.8]}}, "backward": {"rev-vdW-DF2_zero_point_change_to_the_top_eV": -0.01, "rev-vdW-DF2_prefactor_over_the_top_at_300_°C_per_s": "1.3e+12", "log10_rate_constant_per_s": {"rev-vdW-DF2": [2.3, 4.0, 5.2], "r²SCAN+rVV10": [-0.1, 2.0, 3.5], "optB88-vdW": [1.4, 3.3, 4.6], "RPBE": [-1.7, 0.7, 2.4], "range": [4.0, 3.3, 2.8], "range_without_RPBE": [2.4, 2.0, 1.7]}}}, "in_rev-vdW-DF2": {"apart": {"MoI4*": "Mo to 1 Mo and 3 Si; I to 2 Si (×2); I to 1 Mo and 1 Si", "Si*": "Si to 1 Mo and 4 Si", "MoI3*": "Mo to 2 Mo and 4 Si; I to 1 Si (×2); I to 1 Mo and 2 Si", "SiI*": "Si to 2 Mo and 3 Si"}, "along_the_path": {"before": {"eV_against_the_top_on_the_structures_mesh": -0.22, "parting_Mo1–I3_Å": 2.92, "forming_I3–Si6_Å": 3.26, "bonded": "Mo to 1 Mo and 3 Si; I to 2 Si (×2); I to 1 Mo and 1 Si; Si to 2 Mo and 2 Si"}, "top": {"eV_against_the_top_on_the_structures_mesh": 0.0, "parting_Mo1–I3_Å": 3.62, "forming_I3–Si6_Å": 3.12, "bonded": "Mo to 1 Mo and 3 Si; I to 1 Si; I to 1 Mo; I to 2 Si; Si to 2 Mo and 2 Si"}, "after": {"eV_against_the_top_on_the_structures_mesh": -0.16, "parting_Mo1–I3_Å": 4.33, "forming_I3–Si6_Å": 3.03, "bonded": "Mo to 2 Mo and 3 Si; I to 1 Si; I to 1 Mo; I to 2 Si; Si to 2 Mo and 2 Si"}}, "at_the_top": {"bonds_to_the_slab_Å": {"Mo1–Si(s)": [2.4, 2.4, 2.48], "Mo1–Mo(s)": [3.16], "I3–Si(s)": [2.67], "I4–Mo(s)": [2.82], "I5–Si(s)": [2.66, 3.04], "Si6–Si(s)": [2.42, 2.56], "Si6–Mo(s)": [2.65, 2.65]}, "own_bonds_Å": {"Mo1–I2": 2.78, "Mo1–I4": 2.72, "Mo1–I5": 2.96, "I3–Si6": 3.12}, "bader_charge_e": -0.7, "bader_charges_e": {"Mo1": 0.5, "I2": -0.42, "I3": -0.31, "I4": -0.25, "I5": -0.29, "Si6": 0.07}, "work_function_eV": {"clean": 5.07, "with_it": 5.1}, "d_band_centre_of_the_bonded_atoms_when_clean_eV": -0.16, "largest_move_of_a_slab_atom_Å": 1.07, "wavenumbers_cm-1": "56i 34 44 50 59 61 72 77 103 104 108 112 171 179 200 203 226 273", "structure_Å": "Mo1 0.00 0.00 1.06; I2 -0.54 -0.49 3.73; I3 -2.56 2.34 2.08; I4 2.13 -1.65 1.40; I5 1.55 2.29 2.13; Si6 -1.04 4.68 0.68; Mo(s) 2.25 -0.40 -1.12; Si(s) 0.23 1.30 -1.05; Si(s) -2.19 -0.11 0.09; Si(s) -0.82 -2.14 0.33; Si(s) -2.84 2.43 -0.57; Si(s) 1.22 3.74 -0.07; Si(s) 3.48 1.60 -0.12; Mo(s) -0.68 3.61 -1.72; Mo(s) -2.02 6.31 -1.15; Si(s) 0.54 6.08 -0.49"}}, "doubts": ["Some of these results are doubtful; see the notes after them."], "notes_on_the_results": {"doubts": ["MoI4* moves an atom of the slab by 1.04 Å, so it doesn't simply lie on the face as that was cut.", "MoI3* moves an atom of the slab by 1.04 Å, so it doesn't simply lie on the face as that was cut.", "The top moves an atom of the slab by 1.07 Å, so it doesn't simply lie on the face as that was cut."]}, "run_times": ["a search for a fragment's poses with the learned potential PET-MAD (65 atoms): 976 s on 16 vCPUs (AMD EPYC).", "a search for a step's saddles with the learned potential PET-MAD (66 atoms): 1,608 s on 16 vCPUs (Intel Xeon).", "rev-vdW-DF2 search for a saddle and its ends in our DFT code, with the learned potential PET-MAD choosing the steps (66 atoms): 1,270 s on 16 vCPUs (Intel Xeon).", "rev-vdW-DF2 relaxation of a slab in our DFT code (60 atoms): 35 s on 16 vCPUs (Intel Xeon).", "rev-vdW-DF2 single point on a slab in our DFT code, with a search for lower electronic states, 3 runs (60 to 66 atoms): 21 to 451 s each on 16 vCPUs (AMD EPYC, Intel Xeon).", "r²SCAN+rVV10 single point on a slab in our DFT code, with a search for lower electronic states, 2 runs (60 to 66 atoms): 94 to 124 s each on 16 vCPUs (Intel Xeon).", "optB88-vdW single point on a slab in our DFT code, with a search for lower electronic states, 2 runs (60 to 66 atoms): 38 to 68 s each on 16 vCPUs (Intel Xeon).", "RPBE single point on a slab in our DFT code, with a search for lower electronic states, 2 runs (60 to 66 atoms): 29 to 33 s each on 16 vCPUs (AMD EPYC, Intel Xeon).", "searches for saddles and their ends with a learned potential, and not DFT (66 atoms): 31 s on one shared H100.", "rev-vdW-DF2 force constants of an adsorbate by finite differences in our DFT code (66 atoms): 662 s on 16 vCPUs (AMD EPYC)."]}